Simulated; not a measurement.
{"formula": "CaBiO3", "space_group": "R3", "property": "spin–orbit splittings at the band edges", "method": {"name": "r²SCAN with spin–orbit coupling", "program": "dft", "known_error": "In our tests on 11 semiconductors with no atom heavier than tellurium, r²SCAN's split-off energies were typically 5% under the measured ones (in Carrier and Wei, arXiv:cond-mat/0403409), while its gaps are usually too narrow, and its spin splittings have had only one test against measurement (Sakano et al., arXiv:1205.3005)."}, "notes": ["The bands, and so the gap, were made self-consistent with spin–orbit coupling, with no atom moved.", "Coordinates of k are in the reciprocal axes of the conventional cell.", "The remaining notes are on the crystal's structure and ground state.", "The gap in r²SCAN is typically 20 to 30% too narrow, by our tests."], "values": {"r²SCAN_gap_without_the_coupling_eV": 2.26, "r²SCAN_gap_with_the_coupling_eV": 2.22, "valence_top_at": "near k = (0.25, −0.02, 1.46)", "conduction_bottom_at": "near k = (0.17, 0.37, 0.92)", "valence_spin_splitting_meV": 25, "conduction_spin_splitting_meV": 62, "conduction_spin_splitting_coefficient_α_eV_Å": 0.19}, "structure": {"cell": {"a": 5.881, "c": 14.836}, "sites": [["Ca", "3a", 0, 0, 0], ["Ca", "3a", 0, 0, 0.2218], ["Bi", "3a", 0, 0, 0.5028], ["Bi", "3a", 0, 0, 0.7159], ["O", "9b", 0.0677, 0.3403, 0.7813], ["O", "9b", 0.0711, 0.6801, 0.2821]], "relaxed_in": "r²SCAN", "starting_structure": "a calculated one from the Open Quantum Materials Database"}, "ground_state": {"method": "r²SCAN", "program": "dft", "energy_above_hull_meV_per_atom": 0, "magnetic_order": "none"}, "notes_on_the_results": {"notes": ["Without the coupling, neither edge is a threefold level that lies clear of the other bands, so no split-off energy is given.", "Spins at the valence edge: the band's two branches lie 25 meV apart. The edge is a valley away from the k-points at which time reversal makes them meet, so it has no linear coefficient. Of such points the band comes nearest to the edge at the zone-boundary point k = (0, 0, 1.5), 110 meV lower, near which its branches part by 2αk, with α of 0.06 eV Å across [0 0 1] and next to nothing along it.", "Spins at the conduction edge: the band's two branches lie 62 meV apart. The edge lies 0.189 Å⁻¹ from the zone-boundary point k = (0, 0.5, 1), where time reversal makes them meet, and 19 meV lower than the band there. Near that point they part by 2αk, with a linear coefficient α of 0.19 eV Å roughly along [3 −3 −1], 0.08 roughly along [0 2 −3], and next to nothing at right angles to both. The spins mix Rashba's pattern with Dresselhaus's. Their component along any one axis makes up at most 85% of their squared length, with each direction of k weighted by its splitting squared. By the same measure, Rashba's pattern makes up 47%. The points that are equivalent to it, or nearly, have other axes, and over them all the share is 72%."]}, "run_times": {"this_property": ["r²SCAN+SOC single point with band energies (10 atoms, 4×4×4 k-mesh, with a search for the band edges over many further k-points): 16 s on 16 vCPUs (AMD EPYC)."]}}